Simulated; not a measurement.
{"formula": "Ba2RuPtGa6", "space_group": "R-3m", "property": "optical response and colour of a metal", "method": {"name": "r²SCAN", "program": "dft", "known_error": "In our tests on 21 metals, its reflectance near 633 nm missed the measured one by 4 percentage points in the median, but by 19 to 28 in copper, TiN and AuAl₂, and in an earlier test by 38 in VN."}, "notes": ["The spectrum is that of independent particles, without local fields or spin–orbit coupling. The free electrons' damping isn't calculated, but taken as 0.1 eV. The transitions between bands are smeared by 0.1 eV, and their lifetimes, which would smooth peaks and dips, are left out.", "A reflectance is a flat surface's at normal incidence, and the colour is that of its mirror reflection in daylight. They and ε are means over polarisations. The film is free-standing and has that mean ε, and the sunlight is AM1.5G. The sphere is far smaller than the wavelength, and a value for a range is a mean over photon energy. The dip is the lowest clear local minimum from 390 to 750 nm, and its place is only rough.", "The lowest plasmon is taken as the first energy at which ε₁ rises through zero with an ε₂ under 2, or under 5 if that zero is sharp. The strongest peak of energy loss can lie far higher. Over 8 eV ε₁ often grazes zero, so the plasmon can be many eV wide, and another zero could have counted. Its energy hasn't been tested against measurement."], "values": {"unscreened_plasma_energy_of_free_electrons_eV": 2.53, "least_unscreened_plasma_energy_over_polarisations_eV": 2.18, "polarisation_of_plasmon_and_onset": "across c", "lowest_plasmon_eV": 12.02, "interband_onset_eV": null, "reflectance_percent": {"450 nm": 50, "550 nm": 49, "633 nm": 51, "650 nm": 51}, "permittivity_at_633_nm": {"ε1": 2.2, "ε2": 17}, "dip_in_reflectance": {"wavelength_nm": 570, "reflectance_percent": 48}, "interband_ε2": {"0.5 eV": 55, "0.75 eV": 45, "1 eV": 26, "1.25 eV": 23, "1.5 eV": 20, "2 eV": 17, "3 eV": 17, "5 eV": 6.3}, "colour_CIELAB": {"L*": 76, "a*": 1, "b*": -1, "C*": 1}, "sunlight_absorbed_by_an_opaque_piece_percent": 47, "daylight_through_a_10_nm_film_percent": 26, "width_of_hyperbolic_range_eV": 0.0, "absorption_of_a_small_sphere_in_water_um2_per_um3": {"400 to 700 nm": 14, "700 to 1350 nm": 5.9}, "mean_interband_ε2_from_800_to_2500_nm": 33}, "structure": {"cell": {"a": 6.609, "c": 17.684}, "sites": [["Ba", "6c", 0, 0, 0.211], ["Ru", "3a", 0, 0, 0], ["Pt", "3b", 0, 0, 0.5], ["Ga", "18h", 0.1382, 0.8618, 0.6122]], "relaxed_in": "r²SCAN", "starting_structure": "a calculated one from the Alexandria database"}, "ground_state": {"method": "r²SCAN", "program": "dft", "energy_above_hull_meV_per_atom": 44, "magnetic_order": "none"}, "notes_on_the_results": {"notes": ["The free electrons' plasma energy is 2.53 eV (2.7 across c and 2.2 along c). The plasmon is given for light polarised across c, where the crystal conducts best. That polarisation's ε₁ first rises through zero at 0.43 eV, but with an ε₂ of 55 that is too damped to count as a plasmon. The lowest zero that is sharp, or has little loss, is the plasmon at 12.02 eV.", "For light polarised across c, the ε₂ of the transitions between bands is already over 1 at 0.3 eV, the lowest energy that is looked at, so no onset is given. A clear window, in which it stays under 1 just above the plasmon, is looked for only where the plasmon lies under 5 eV.", "At 633 nm, by axis, ε is 6.8 + 16i across c and −6.9 + 20i along c. Depending on the polarisation, it reflects 45% across c and 61% along c, a contrast of 16 points.", "The absorption of a small sphere of it in water has no strong, clear peak between 0.5 and 5 eV, but rises to 81 μm² per μm³ by 5 eV. The sphere's plasmon needs ε₁ near −3.5 and a small ε₂.", "From 1.75 eV to 2.35 eV, ε₁ is negative for one polarisation and positive for another, and that is the widest of several such stretches. But to count as hyperbolic it has to be larger in size than ε₂ in both, and no such range is 0.05 eV wide. Within that stretch it comes nearest at 2.04 eV, where ε is 7.2 + 16i across c and −6.3 + 16i along c."]}, "run_times": {"this_property": ["r²SCAN single point with independent-particle optics (10 atoms, 320 k-points, 151 bands, k·p interpolation between the k-points): 1.8 min on 4 vCPUs (AMD EPYC)."]}}